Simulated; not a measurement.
{"fragment": "BBr", "formula": "BBr", "face": "Mo(321)", "about": "Part of a network of reactions for the thermal atomic layer deposition of Mo on itself. The slab was cut from the crystal at rev-vdW-DF2's lattice (a = 3.149 Å), and is 8.2 Å thick, with its lowest 45% of atoms held. It has narrow (110) terraces, between close-packed steps. In rev-vdW-DF2's tests of this slab with Cl, CO and an adatom, a finer k-mesh than the energies' moved an energy of adsorption by up to 0.02 eV (0.9%), a wider cell (where the site was the same) by 0.010 eV (0.5%), and more held layers by 0.007 eV (0.4%), where the percentages are of those energies' mean size.", "method": "Plane-wave PAW DFT. rev-vdW-DF2 made the structures and vibrations, from starts that learned potentials proposed, and r²SCAN+rVV10, optB88-vdW and RPBE are single points on those structures. optB88-vdW is close kin to rev-vdW-DF2, so their agreement shows little, and RPBE has no dispersion, so it binds large fragments too weakly. A star marks what is adsorbed. Each fragment is alone in its cell on a clean face, where a film that grows is crowded and rough. Energies are electronic, with no zero-point energy unless they say so. The slab is Mo66, with its lowest 30 atoms held, in a cell of 1.11 nm² by 22.5 Å, with a dipole correction. Its k-mesh is 2×2 shifted for structures and 3×3 for energies, which are extrapolated from a Gaussian smearing of 0.2 eV. Each energy had a search for lower electronic states. rev-vdW-DF2's also tested for a magnet, and the other methods have spin only where it found one. Free molecules and solids were relaxed in rev-vdW-DF2 too, in cells and meshes of their own, and each method has one cutoff for them and the slab. Atoms count as bonded within 1.22 times the sum of their covalent radii plus 0.1 Å, and hollows of different stacking aren't told apart. Wavenumbers are with the slab held still, so by the reduced mass the stretch of a bond to one of its atoms is too low, by up to about half where that atom is much the lighter.", "search": "The learned potential PET-MAD relaxed 40 starts, which were made by docking it at random sites. It then tried 16 changes to the lowest. Another learned potential relaxed 48 more starts. DFT relaxed 3 of the proposed structures.", "known_errors": ["Against 9 binding energies of H, O and small molecules on Ru, Rh and Ir, derived from measurements, the mean absolute error was 0.33 eV (29% of the mean size) in rev-vdW-DF2, 0.49 (43%) in r²SCAN+rVV10, 0.33 (29%) in optB88-vdW and 0.29 (25%) in RPBE. In rev-vdW-DF2, all of them were too strong. RPBE's error is mostly that of NH₃ and two alkanes, which it binds too weakly or not at all. In rev-vdW-DF2, 7 differences between them of over 0.2 eV (0.61 on average) were 25% off, and 100% had the right sign. So rev-vdW-DF2 missed our pass mark (0.2 eV and 25%, with differences under 50% off and 85% right in sign). Trends between faces are barely tested. No measured case had a halogen, a precursor or a large ligand, or was on Mo or a compound.", "A random 75 early fragments were searched again, about three times as hard and from another seed. In rev-vdW-DF2 that found a state over 0.1 eV lower (3% of a mean formation energy) in 6 of them, by at most 0.8 eV. The larger ones among them had had about 50 to 65 starts on PET-MAD, where later ones have 112."], "first_starts_that_became_something_else_on_PET-MAD": {"B* + Br*": 15}, "formation_energy_eV": {"reaction": "BH3(g) + HBr(g) → BBr* + 2 H2(g)", "rev-vdW-DF2": -2.91, "r²SCAN+rVV10": -3.08, "optB88-vdW": -2.77, "RPBE": -2.26, "range": "0.82 eV, 30% of their mean size (0.31 eV without RPBE)", "signs": "agree"}, "in_rev-vdW-DF2": {"bonded": "B to 4 Mo; Br to 1 Mo", "bonds_to_the_slab_Å": {"B1–Mo(s)": [2.2, 2.28, 2.36, 2.39], "Br2–Mo(s)": [2.73]}, "own_bonds_Å": {"B1–Br2": 2.09}, "bader_charge_e": -0.85, "bader_charges_e": {"B1": -0.37, "Br2": -0.48}, "work_function_eV": {"clean": 4.45, "with_it": 4.44}, "d_band_centre_of_the_bonded_atoms_when_clean_eV": -0.2, "largest_move_of_a_slab_atom_Å": 0.12, "wavenumbers_cm-1": "29 76 143 292 360 556", "structure_Å": "B1 0.00 0.00 0.30; Br2 0.91 1.00 1.89; Mo(s) 1.01 -1.28 -1.41; Mo(s) -1.05 0.63 -1.54; Mo(s) 1.90 1.10 -0.65; Mo(s) -1.00 -2.03 0.02"}, "doubts": ["Some of these results are doubtful; see the notes after them."], "notes_on_the_results": {"doubts": ["In DFT 2 of its 3 starts didn't stay whole, and the lowest of those became B* + Br*, so this minimum may be a high and short-lived one, whose energy is no guide to how strongly the face binds it."]}, "run_times": ["a search for a fragment's poses with the learned potential PET-MAD (68 atoms): 192 s on 16 vCPUs (Intel Xeon).", "relaxations with a learned potential, and not DFT (68 atoms): 4 s on one shared H100.", "rev-vdW-DF2 relaxation of a slab, 4 runs (66 to 68 atoms): 29 to 376 s each on 16 vCPUs (AMD EPYC, Intel Xeon).", "rev-vdW-DF2 single point on a slab, with a search for lower electronic states, 3 runs (66 to 68 atoms): 15 to 621 s each on 16 vCPUs (AMD EPYC, Intel Xeon).", "r²SCAN+rVV10 single point on a slab, with a search for lower electronic states, 2 runs (66 to 68 atoms): 109 to 129 s each on 16 vCPUs (AMD EPYC).", "optB88-vdW single point on a slab, with a search for lower electronic states, 2 runs (66 to 68 atoms): 31 to 49 s each on 16 vCPUs (AMD EPYC).", "RPBE single point on a slab, with a search for lower electronic states, 2 runs (66 to 68 atoms): 29 to 129 s each on 16 vCPUs (AMD EPYC, Intel Xeon).", "rev-vdW-DF2 force constants of an adsorbate by finite differences in the DFT code (68 atoms): 172 s on 16 vCPUs (AMD EPYC)."]}